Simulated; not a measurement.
{"formula": "CrTa2O5N", "space_group": "P1", "property": "band gap and magnetic moments under pressure", "method": {"name": "r²SCAN+U (U = 1 eV on Cr), from cells of slightly less and more volume with the shape and atoms relaxed, at 0 K", "program": "dft", "known_error": "In our tests of r²SCAN on nine mostly stiff crystals without moments, the gap's dE/d ln V was on average 1.0 eV from the measured one and its dE/dP 7 meV per GPa, though a soft crystal's error per GPa can be many times that, and those tests say nothing of a magnet's slopes."}, "notes": ["The slopes leave out spin–orbit coupling, which can change them.", "The remaining notes are on the crystal's structure and ground state.", "In our tests on oxides, the gap in r²SCAN with a U missed measured ones by 0.5 eV on average, and was about as often too wide as too narrow.", "r²SCAN+U can choose the wrong magnetic order, or give one to a crystal that really has none."], "caution": "Some of these results are doubtful; see the notes after them.", "values": {"gap_slope_with_pressure_meV_per_GPa": -3.7, "gap_slope_with_log_volume_eV": 0.86, "least_direct_gap_slope_with_log_volume_eV": 0.75, "log_moment_slope_with_log_volume": 0.25, "hydrostatic_bulk_modulus_GPa": 232}, "structure": {"cell": {"a": 4.701, "b": 4.701, "c": 9.16, "alpha": 89.79, "beta": 89.93, "gamma": 89.72}, "sites": [["Cr", "1a", 0, 0, 0], ["Cr", "1a", 0.4988, 0.5019, 0.499], ["Ta", "1a", 0.0003, 0.99, 0.337], ["Ta", "1a", 0.0157, 0.0013, 0.6788], ["Ta", "1a", 0.504, 0.4741, 0.8358], ["Ta", "1a", 0.5088, 0.4871, 0.1606], ["O", "1a", 0.1923, 0.1965, 0.4982], ["O", "1a", 0.1949, 0.1954, 0.172], ["O", "1a", 0.2998, 0.6983, 0.335], ["O", "1a", 0.3068, 0.7001, 0.6635], ["O", "1a", 0.3089, 0.6955, 0.0016], ["O", "1a", 0.6945, 0.3039, 0.3333], ["O", "1a", 0.6986, 0.3063, 0.6637], ["O", "1a", 0.7991, 0.8036, 0.4955], ["O", "1a", 0.802, 0.8029, 0.1735], ["O", "1a", 0.8043, 0.8049, 0.8299], ["N", "1a", 0.1966, 0.198, 0.833], ["N", "1a", 0.6996, 0.3025, 0.0027]], "relaxed_in": "r²SCAN+U (U = 1 eV on Cr)", "starting_structure": "a calculated one from the Alexandria database"}, "ground_state": {"method": "r²SCAN+U", "program": "dft", "energy_above_hull_meV_per_atom": 45, "band_gap_eV": 2.06, "band_gap_with_spin_orbit_eV": 2.05, "magnetic_order": "antiferromagnetic"}, "notes_on_the_results": {"notes": ["With 2% less and more volume (steps of 0.02 in ln V), and the shape and atoms relaxed, in the same magnetic order, the pressure changes by +4.87 and −4.41 GPa, which is a bulk modulus of 232 GPa. Each 1% of volume changes a by 0.38%, b by 0.39% and c by 0.22%, and the angles too.", "The r²SCAN+U gap changes by −19 meV when squeezed and by +15 meV when stretched, so dE/d ln V is 0.86 eV and dE/dP is −3.7 meV per GPa.", "The least direct gap changes by −17 meV when squeezed and by +13 meV when stretched, so its dE/d ln V is 0.75 eV and its dE/dP is −3.2 meV per GPa.", "The integral of the spin density's size, which is 0.35 μB per atom, changes by −0.48% when squeezed and by +0.51% when stretched, so d ln m/d ln V is 0.25.", "A slope of under 1 eV in the volume is within the method's error, so even its sign is unsure."]}, "run_times": {"this_property": ["r²SCAN+U relaxation in a fixed cell, 9 runs (36 atoms, 96 k-points, spin-polarised): from 1.7 min (5 steps) to 4.4 min (6 steps) on 16 vCPUs, summing to 29 min.", "r²SCAN+U single point with band energies, 3 runs (36 atoms, 96 k-points, spin-polarised): from 2.6 min (bands at 77 k-points) to 2.9 min (bands at 68 k-points) on 16 vCPUs (Intel Xeon), summing to 8.2 min.", "Together these used 9.9 vCPU-hours."]}}